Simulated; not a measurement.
{"formula": "Sr3Ag2", "space_group": "P4/mbm", "property": "Bader charges", "method": {"name": "r²SCAN, with Bader's analysis of the density", "program": "our DFT code", "known_error": "In our tests on over 100 crystals, our DFT code's and VASP's mean charges of an element differed by 0.01 e in the median, and by about 0.3 e at most, in perchlorates, where our DFT code's match a calculation with all the electrons."}, "notes": ["Sites are numbered by element in the order of the structure's list, and are given only where an element's atoms differ by 0.05 e or more.", "A Bader charge is not an oxidation state: in a salt it's usually smaller, and in an alloy it also counts how the atoms share the space.", "Our own script averages the atoms' charges, and gives any maximum of the density on a bond between two like atoms of a non-metal or metalloid to those atoms.", "Electrons between the atoms, as in an electride, count as an atom's unless the density has a maximum there."], "caution": "The crystal's structure or ground state is in some doubt; see the notes after the results.", "structure": {"cell": {"a": 8.586, "c": 4.708}, "sites": [["Sr", "2a", 0, 0, 0], ["Sr", "4h", 0.1659, 0.6659, 0.5], ["Ag", "4g", 0.3805, 0.8805, 0]], "relaxed_in": "r²SCAN", "starting_structure": "a calculated one from the Open Quantum Materials Database"}, "values": {"mean_charges_e": {"Sr": 1.03, "Ag": -1.54}, "charges_of_unlike_sites_e": {"Sr1": 0.66, "Sr2": 1.21}, "mean_basin_volumes_Å3": {"Sr": 28.3, "Ag": 44.3}}, "ground_state": {"method": "r²SCAN", "program": "our DFT code", "energy_above_hull_meV_per_atom": 9, "magnetic_order": "none"}, "notes_on_the_results": {"notes": ["The remaining notes are on the crystal's structure and ground state.", "The crystal lies 9 meV per atom above another structure of this formula, a measured one (COD 1509721) in space group R-3."]}, "run_times": {"this_property": ["Our DFT code, r²SCAN single point with Bader charges (10 atoms, 252 k-points): 25 s on 4 vCPUs (AMD EPYC)."]}}